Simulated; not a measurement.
{"series": "Core levels after a step on hydroxylated α-Al₂O₃(0001), with 15.3 bridging OH per nm²: first GaL₃ binds at O–H and loses L as HL; and in this step the grafted group loses L as HL to another O–H", "what_changes": "the ligand L", "about": "These values are gathered from the members' own records, and the series may have further members that aren't given here. A pair of members is compared in the methods that have both. The methods disagree on it if two put it in opposite orders, each by more than any stated margin, and it's otherwise too close to tell if one is within that margin. Signs are counted likewise. A percentage is null where the mean size is within the margin. Agreement between methods doesn't show that they're right.", "quantities": [{"quantity": "Ga 2p3/2 binding energy from the clean face's vacuum level, in eV", "methods_and_checks": ["Plane-wave PAW DFT in VASP 6.6.1, as the difference of total energies with and without a core hole, corrected on a surface for the hole's periodic images. Each functional takes the same structure, which r²SCAN+rVV10 in our DFT code relaxed, mostly from a learned potential's proposal. Each element's binding energies are tied to one measured line, so the functionals' agreement on their size shows little, and it's their changes between members that test them. The runs have a frozen core, and on our test molecules r²SCAN's 2p shifts of Al, Si, P and S were on average 6 to 7% larger than all-electron PySCF's, by up to 0.6 eV, and some metals' were off by as large a share or more. A small shift whose initial- and final-state parts nearly cancel can be off by a larger one. A member with unlike atoms of an element gives the sort that its note names. Unless the quantity names an element, that atom can be of another element from one member to the next, as the one that binds comes first. Outside metals each face has its own zero, its vacuum level, so a change of binding energy between faces includes that of their potentials, and spectra wouldn't show it as it stands. Members can differ in their site and coverage, and their own records have the known errors."], "members": [{"member": "Et", "note": "2p3/2 of Ga in C2H5Ga, bonded to C, and to 3 O of the surface; its sort is unchecked against measurements", "r²SCAN": 1120.99, "HSE06": 1121.03, "PBEsol": 1120.86}, {"member": "Me", "note": "2p3/2 of Ga in CH3Ga, bonded to C, and to 3 O of the surface; its sort is unchecked against measurements", "r²SCAN": 1121.21, "HSE06": 1121.25, "PBEsol": 1121.07}], "agreement": {"margin": 0.1, "all methods": {"on_each_member's_sign": {"agree": 2, "disagree": 0}, "on_each_pair's_order": {"agree": 1, "disagree": 0}}, "HSE06 against r²SCAN": {"on_each_member's_sign": {"agree": 2, "disagree": 0}, "on_each_pair's_order": {"agree": 1, "disagree": 0}, "mean_difference": 0.04, "mean_absolute_difference_as_percent_of_the_mean_size": 0.0, "mean_absolute_difference_in_changes_between_members_as_percent_of_their_mean_size": 0.0}, "PBEsol against r²SCAN": {"on_each_member's_sign": {"agree": 2, "disagree": 0}, "on_each_pair's_order": {"agree": 1, "disagree": 0}, "mean_difference": -0.135, "mean_absolute_difference_as_percent_of_the_mean_size": 0.0, "mean_absolute_difference_in_changes_between_members_as_percent_of_their_mean_size": 4.5}}}, {"quantity": "C 1s binding energy from the clean face's vacuum level, in eV", "methods_and_checks": ["Plane-wave PAW DFT in VASP 6.6.1, as the difference of total energies with and without a core hole, corrected on a surface for the hole's periodic images. Each functional takes the same structure, which r²SCAN+rVV10 in our DFT code relaxed, mostly from a learned potential's proposal. Each element's binding energies are tied to one measured line, so the functionals' agreement on their size shows little, and it's their changes between members that test them. The runs have a frozen core, and on our test molecules r²SCAN's 2p shifts of Al, Si, P and S were on average 6 to 7% larger than all-electron PySCF's, by up to 0.6 eV, and some metals' were off by as large a share or more. A small shift whose initial- and final-state parts nearly cancel can be off by a larger one. A member with unlike atoms of an element gives the sort that its note names. Unless the quantity names an element, that atom can be of another element from one member to the next, as the one that binds comes first. Outside metals each face has its own zero, its vacuum level, so a change of binding energy between faces includes that of their potentials, and spectra wouldn't show it as it stands. Members can differ in their site and coverage, and their own records have the known errors."], "members": [{"member": "Et", "note": "1s of C in C2H5Ga, bonded to 2 H, C and Ga; its sort is unchecked against measurements", "r²SCAN": 288.38, "HSE06": 288.41, "PBEsol": 288.49}, {"member": "Me", "note": "1s of C in CH3Ga, bonded to 3 H and Ga; its sort is unchecked against measurements", "r²SCAN": 288.49, "HSE06": 288.51, "PBEsol": 288.56}], "agreement": {"margin": 0.1, "all methods": {"on_each_member's_sign": {"agree": 2, "disagree": 0}, "on_each_pair's_order": {"agree": 0, "disagree": 0, "too_close_to_tell": 1}}, "HSE06 against r²SCAN": {"on_each_member's_sign": {"agree": 2, "disagree": 0}, "on_each_pair's_order": {"agree": 0, "disagree": 0, "too_close_to_tell": 1}, "mean_difference": 0.025, "mean_absolute_difference_as_percent_of_the_mean_size": 0.0, "mean_absolute_difference_in_changes_between_members_as_percent_of_their_mean_size": 9.1}, "PBEsol against r²SCAN": {"on_each_member's_sign": {"agree": 2, "disagree": 0}, "on_each_pair's_order": {"agree": 0, "disagree": 0, "too_close_to_tell": 1}, "mean_difference": 0.09, "mean_absolute_difference_as_percent_of_the_mean_size": 0.0, "mean_absolute_difference_in_changes_between_members_as_percent_of_their_mean_size": 36.4}}}, {"quantity": "shift from the substrate's own line, of a surface atom that the species has changed, in eV", "methods_and_checks": ["Plane-wave PAW DFT in VASP 6.6.1, as the difference of total energies with and without a core hole, corrected on a surface for the hole's periodic images. Each functional takes the same structure, which r²SCAN+rVV10 in our DFT code relaxed, mostly from a learned potential's proposal. Each element's binding energies are tied to one measured line, so the functionals' agreement on their size shows little, and it's their changes between members that test them. The runs have a frozen core, and on our test molecules r²SCAN's 2p shifts of Al, Si, P and S were on average 6 to 7% larger than all-electron PySCF's, by up to 0.6 eV, and some metals' were off by as large a share or more. A small shift whose initial- and final-state parts nearly cancel can be off by a larger one. A member with unlike atoms of an element gives the sort that its note names. Unless the quantity names an element, that atom can be of another element from one member to the next, as the one that binds comes first. Outside metals each face has its own zero, its vacuum level, so a change of binding energy between faces includes that of their potentials, and spectra wouldn't show it as it stands. Members can differ in their site and coverage, and their own records have the known errors."], "members": [{"member": "Et", "note": "1s of surface O bonded to 2 Al, and to Ga of the species; its sort is unchecked against measurements", "r²SCAN": -0.42, "HSE06": -0.39, "PBEsol": -0.38}, {"member": "Me", "note": "1s of surface O bonded to 2 Al, and to Ga of the species; its sort is unchecked against measurements", "r²SCAN": -0.23, "HSE06": -0.21, "PBEsol": -0.19}], "agreement": {"margin": 0.1, "all methods": {"on_each_member's_sign": {"agree": 2, "disagree": 0}, "on_each_pair's_order": {"agree": 1, "disagree": 0}}, "HSE06 against r²SCAN": {"on_each_member's_sign": {"agree": 2, "disagree": 0}, "on_each_pair's_order": {"agree": 1, "disagree": 0}, "mean_difference": 0.025, "mean_absolute_difference_as_percent_of_the_mean_size": 7.7, "mean_absolute_difference_in_changes_between_members_as_percent_of_their_mean_size": 5.3}, "PBEsol against r²SCAN": {"on_each_member's_sign": {"agree": 2, "disagree": 0}, "on_each_pair's_order": {"agree": 1, "disagree": 0}, "mean_difference": 0.04, "mean_absolute_difference_as_percent_of_the_mean_size": 12.3, "mean_absolute_difference_in_changes_between_members_as_percent_of_their_mean_size": 0.0}}}]}